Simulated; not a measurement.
{"formula": "C18H14N4", "space_group": "P-1", "property": "orbital make-up of the electronic states", "method": {"name": "r²SCAN+rVV10, with Löwdin's projections of the states", "program": "our DFT code", "known_error": "In our tests on 61 crystals, our DFT code and VASP agreed within 0.05 eV on a centre and 1 point on a share nine times in ten, but another choice of orbitals often changes a share by 10 to 60% of itself, and typically moves a centre by 0.1 eV, or by 0.3 for an early metal's d and 0.7 for a metal's p."}, "notes": ["Our DFT code projects the states on free atoms' orbitals, made orthogonal by Löwdin's method, and our own script averages over energy, so counts and shares are approximate.", "A shell's centre is the mean energy of the middle 80% of its filled states, over all its element's atoms, and its marks are the means around their 10% and 90% points. Its count includes its share of the bonds, so a formally empty shell has one too.", "What a shell has below the lowest energy that is counted, as in the 2s bands of N, O and F, is left out, so its count can be short.", "Energies are from the valence-band top, and states are counted down to −12 eV. A shell may have gaps between its marks, so its centre is a mean and needn't be a level. Weight in a distant band can pull a mark far out, and the centre too.", "The shares of the highest filled and the lowest empty state are means over any states that are degenerate with them. Those within 0.3 eV can differ, since a flatter band nearby can outweigh that state.", "The rest of the states lies in shells that aren't named, such as most elements' outer s, or in no orbital, as between the atoms.", "The remaining notes are on the crystal's structure and ground state.", "In a crystal of molecules, the gap in r²SCAN+rVV10 was typically 35 to 45% narrower than by G₀W₀ in our tests."], "values": {"filled_shells": {"C 2p": {"electrons_per_atom": 2.7, "centre_eV": -5.16, "lower_mark_eV": -9.4, "upper_mark_eV": -1.1}, "H 1s": {"electrons_per_atom": 0.7, "centre_eV": -5.94, "lower_mark_eV": -9.6, "upper_mark_eV": -2.9}, "N 2p": {"electrons_per_atom": 3.5, "centre_eV": -3.87, "lower_mark_eV": -9.2, "upper_mark_eV": -1.0}}, "shares_within_0.3_eV_of_the_valence_band_top_percent": {"C 2p": 89, "N 2p": 5, "H 1s": 3, "the rest": 2}, "shares_within_0.3_eV_of_the_conduction_band_bottom_percent": {"C 2p": 71, "N 2p": 23, "H 1s": 1, "the rest": 5}, "shares_of_the_highest_filled_state_percent": {"C 2p": 86, "N 2p": 8, "H 1s": 4, "the rest": 2}, "shares_of_the_lowest_empty_state_percent": {"C 2p": 68, "N 2p": 25, "H 1s": 1, "the rest": 7}}, "structure": {"cell": {"a": 5.853, "b": 9.364, "c": 12.672, "alpha": 109.94, "beta": 91.51, "gamma": 96.53}, "sites": [["C", "2i", 0.024, 0.3052, 0.1504], ["C", "2i", 0.0215, 0.8382, 0.1591], ["C", "2i", 0.0282, 0.3059, 0.2723], ["C", "2i", 0.0648, 0.3741, 0.7089], ["C", "2i", 0.0605, 0.5873, 0.1831], ["C", "2i", 0.0808, 0.5898, 0.3778], ["C", "2i", 0.0944, 0.4421, 0.1237], ["C", "2i", 0.111, 0.4446, 0.3661], ["C", "2i", 0.1208, 0.8573, 0.5218], ["C", "2i", 0.1442, 0.7137, 0.1452], ["C", "2i", 0.2007, 0.72, 0.7951], ["C", "2i", 0.2053, 0.718, 0.4707], ["C", "2i", 0.294, 0.9474, 0.0766], ["C", "2i", 0.3078, 0.4552, 0.7304], ["C", "2i", 0.3517, 0.7208, 0.0936], ["C", "2i", 0.3635, 0.6077, 0.7689], ["C", "2i", 0.4266, 0.7111, 0.512], ["C", "2i", 0.45, 0.9535, 0.6346], ["H", "2i", 0.0504, 0.1258, 0.5025], ["H", "2i", 0.0745, 0.2514, 0.6777], ["H", "2i", 0.07, 0.1999, 0.0916], ["H", "2i", 0.0807, 0.2021, 0.2791], ["H", "2i", 0.1411, 0.1554, 0.8013], ["H", "2i", 0.1816, 0.4226, 0.0463], ["H", "2i", 0.2124, 0.426, 0.432], ["H", "2i", 0.2765, 0.8391, 0.8256], ["H", "2i", 0.3526, 0.0415, 0.0479], ["H", "2i", 0.446, 0.3839, 0.7156], ["H", "2i", 0.4618, 0.6312, 0.0822], ["H", "2i", 0.4501, 0.9505, 0.3003], ["H", "2i", 0.4556, 0.3455, 0.2169], ["H", "2i", 0.5091, 0.6091, 0.4742], ["N", "2i", 0.0938, 0.9537, 0.1247], ["N", "2i", 0.2418, 0.9751, 0.6028], ["N", "2i", 0.4278, 0.8364, 0.0597], ["N", "2i", 0.4512, 0.1737, 0.4064]], "relaxed_in": "r²SCAN+rVV10", "starting_structure": "a measured one from the Crystallography Open Database"}, "ground_state": {"method": "r²SCAN+rVV10", "program": "our DFT code", "energy_above_hull_meV_per_atom": 281, "magnetic_order": "none"}, "run_times": {"this_property": ["Our DFT code, r²SCAN+rVV10 single point with density of states (72 atoms, 45 k-points, 350-point k-mesh for the density of states): 28 min on 16 vCPUs (Intel Xeon)."]}}